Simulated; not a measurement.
{"formula": "Rb2KScI6", "space_group": "Fm-3m", "property": "refractive index and optical absorption", "method": {"name": "r²SCAN+rVV10 by independent particles, moved to HSE06's gap, without excitons, local fields, phonons or spin–orbit coupling", "program": "dft", "known_error": "In our tests on 54 crystals with direct gaps over 1.2 eV, it missed the refractive index measured below the gap by 3% on average, while Abbe numbers were about a quarter too high, and absorption near the edge was often only half the measured."}, "notes": ["If p, d or f levels of I form a band edge, spin–orbit coupling mixes them, which can brighten a weak or forbidden transition, though not one that parity forbids.", "The onsets share the error of HSE06's gap. In our tests on 150 semiconductors to which it gave 1 to 4 eV, HSE06 missed the measured gap by 0.3 eV on average, and was up to about 1 eV too narrow in ionic ones.", "The remaining notes are on the crystal's structure and ground state.", "The gap of a halide in r²SCAN+rVV10 is typically 25 to 35% too narrow, by our tests.", "With spin–orbit coupling a gap in r²SCAN+rVV10 is usually too narrow, so it needn't be nearer the real one than the gap without."], "caution": "Some of these results are doubtful; see the notes after them.", "values": {"refractive_index_at_long_wavelengths": 1.85, "electronic_permittivity": 3.44, "refractive_index_at_589_nm": 1.93, "abbe_number": 15, "onset_of_direct_absorption_at_1_per_μm_eV": 3.71, "onset_above_band_gap_eV": 0.19, "onset_of_direct_absorption_at_10_per_μm_eV": 3.93, "direct_absorption_at_589_nm_per_μm": 0, "efficiency_of_an_ideal_solar_cell_0.5_μm_thick_by_direct_absorption_percent": 0.6}, "structure": {"cell": {"a": 12.219}, "sites": [["Rb", "8c", 0.25, 0.25, 0.25], ["K", "4a", 0, 0, 0], ["Sc", "4b", 0.5, 0.5, 0.5], ["I", "24e", 0.2659, 0, 0]], "relaxed_in": "r²SCAN+rVV10", "starting_structure": "a calculated one from the Materials Project"}, "ground_state": {"method": "r²SCAN+rVV10", "program": "dft", "energy_above_hull_meV_per_atom": 69, "magnetic_order": "none"}, "notes_on_the_results": {"notes": ["Every transition is moved up by 0.82 eV, which makes the least direct gap 3.53 eV, as in HSE06. That is also its band gap, to within 0.02 eV.", "The transition across r²SCAN+rVV10's least direct gap, at Γ, is forbidden or nearly so: its Kane energy 2|p|²/m is under 0.01 eV. The first transition at that point whose mean Kane energy is 1 eV or more lies 0.33 eV higher.", "Up to 11 eV, the mean ε₂, smoothed by 0.1 eV, has 5 peaks, of which the lowest in energy and the most prominent are 4.2 at 4.1 eV, 3.1 at 5.3 eV, 5.7 at 7.6 eV and 4.7 at 9.5 eV.", "Spin–orbit coupling, which is left out, narrows the least direct gap by 0.21 eV, and may move the onsets by as much."]}, "run_times": {"this_property": ["HSE06 single point with band energies (10 atoms, 3×3×3 k-mesh, bands at 3 k-points): 26 s on 16 vCPUs (Intel Xeon).", "r²SCAN+rVV10 single point with independent-particle optics (10 atoms, 4×4×4 k-mesh, 150 bands, k·p interpolation between the k-points): 82 s on 4 vCPUs (Intel Xeon).", "r²SCAN+rVV10 single point with independent-particle optics (10 atoms, 4×4×4 k-mesh, 1 k-point for the optics, 34 empty bands): 32 s on 4 vCPUs (Intel Xeon).", "Together these used 15 vCPU-minutes."]}}